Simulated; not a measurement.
{"formula": "CaAu2SnGe", "space_group": "P4/nmm", "property": "band gap", "method": {"name": "HSE06, without phonons or spin–orbit coupling", "program": "dft", "known_error": "In our tests HSE06 closed several narrow gaps, of up to 0.3 eV, and an optical one of 0.75 eV. A zero can also be false where the real crystal has a lower symmetry."}, "structure": {"origin_choice": 2, "cell": {"a": 4.445, "c": 11.243}, "sites": [["Ca", "2c", 0.25, 0.25, 0.2219], ["Au", "2a", 0.75, 0.25, 0], ["Au", "2c", 0.25, 0.25, 0.6563], ["Sn", "2b", 0.75, 0.25, 0.5], ["Ge", "2c", 0.25, 0.25, 0.8754]], "relaxed_in": "r²SCAN", "starting_structure": "a calculated one from the Open Quantum Materials Database"}, "values": {"band_gap_eV": 0.0, "band_gap_with_spin_orbit_eV": null}, "ground_state": {"method": "r²SCAN", "program": "dft", "energy_above_hull_meV_per_atom": 39, "band_gap_eV": 0.0, "band_gap_with_spin_orbit_eV": 0.0, "magnetic_order": "none"}, "notes_on_the_results": {"notes": ["HSE06 with spin–orbit coupling wasn't run, since so plain a metal would have no gap with it either."]}, "run_times": {"this_property": ["HSE06 single point with band energies (10 atoms, 72 k-points, bands at 7 k-points): 28 s on 16 vCPUs (AMD EPYC)."]}}